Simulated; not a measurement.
{"formula": "C30H22N6", "space_group": "P-1", "property": "spin–orbit splittings at the band edges", "method": {"name": "r²SCAN with spin–orbit coupling", "program": "dft", "known_error": "In our tests on 11 semiconductors with no atom heavier than tellurium, r²SCAN's split-off energies were typically 5% under the measured ones (in Carrier and Wei, arXiv:cond-mat/0403409), while its gaps are usually too narrow, and its spin splittings have had only one test against measurement (Sakano et al., arXiv:1205.3005)."}, "notes": ["The bands, and so the gap, were made self-consistent with spin–orbit coupling, with no atom moved.", "The crystal has an inversion, which with time reversal keeps every level twofold, so no band's spins are split.", "Coordinates of k are in the reciprocal axes of the conventional cell."], "caution": "The crystal's structure or ground state is in some doubt; see the notes after the results.", "structure": {"cell": {"a": 7.739, "b": 7.963, "c": 10.61, "alpha": 112.68, "beta": 103.64, "gamma": 92.98}, "sites": [["C", "2i", 0.0066, 0.1425, 0.1289], ["C", "2i", 0.0368, 0.8299, 0.9953], ["C", "2i", 0.0448, 0.9711, 0.1276], ["C", "2i", 0.094, 0.767, 0.2561], ["C", "2i", 0.0964, 0.9432, 0.2588], ["C", "2i", 0.1619, 0.0938, 0.3889], ["C", "2i", 0.2539, 0.8242, 0.6101], ["C", "2i", 0.3254, 0.6768, 0.6271], ["C", "2i", 0.3332, 1.0026, 0.7063], ["C", "2i", 0.3274, 0.459, 0.0077], ["C", "2i", 0.3513, 0.4823, 0.8894], ["C", "2i", 0.4497, 0.4535, 0.2478], ["C", "2i", 0.4524, 0.1229, 0.167], ["C", "2i", 0.4818, 0.0285, 0.8193], ["C", "2i", 0.4756, 0.4766, 0.119], ["H", "2i", 0.0116, 0.2565, 0.2284], ["H", "2i", 0.068, 0.6963, 0.9892], ["H", "2i", 0.1368, 0.797, 0.5219], ["H", "2i", 0.193, 0.4277, 0.0144], ["H", "2i", 0.2338, 0.4666, 0.8037], ["H", "2i", 0.2711, 0.5337, 0.5572], ["H", "2i", 0.2801, 0.1193, 0.6923], ["H", "2i", 0.3071, 0.4305, 0.2409], ["H", "2i", 0.3369, 0.1135, 0.0825], ["H", "2i", 0.4514, 0.835, 0.104], ["H", "2i", 0.4828, 0.4253, 0.6554], ["N", "2i", 0.0873, 0.6177, 0.2517], ["N", "2i", 0.2162, 0.2253, 0.4957], ["N", "2i", 0.4705, 0.7056, 0.7367]], "relaxed_in": "r²SCAN+rVV10", "starting_structure": "a measured one from the Crystallography Open Database"}, "values": {"r²SCAN_gap_without_the_coupling_eV": 0.99, "r²SCAN_gap_with_the_coupling_eV": 0.99, "valence_top_at": "near k = (0.14, −0.33, 0.58)", "conduction_bottom_at": "zone-boundary point k = (0, 0.5, −0.5)", "valence_spin_splitting_meV": 0, "valence_spin_splitting_coefficient_α_eV_Å": 0, "conduction_spin_splitting_meV": 0, "conduction_spin_splitting_coefficient_α_eV_Å": 0}, "ground_state": {"method": "r²SCAN+rVV10", "program": "dft", "energy_above_hull_meV_per_atom": 263, "magnetic_order": "none"}, "notes_on_the_results": {"notes": ["Without the coupling, neither edge is a threefold level that lies clear of the other bands, so no split-off energy is given.", "The remaining notes are on the crystal's structure and ground state.", "In our tests on crystals of molecules, so narrow a gap in r²SCAN+rVV10 was typically 25 to 40% narrower than HSE06's, which may itself be too narrow."]}, "run_times": {"this_property": ["r²SCAN single point, 2 runs (58 atoms): 7 s (18 k-points) and 24 s (72 k-points) on 16 vCPUs (Intel Xeon).", "r²SCAN single point with band energies, 2 runs (58 atoms, 48 k-points): 19 s (bands at 77 k-points) and 20 s (bands at 180 k-points) on 16 vCPUs (AMD EPYC).", "r²SCAN+SOC single point with band energies (58 atoms, 36 k-points, with a search for the band edges over many further k-points): 64 s on 16 vCPUs (AMD EPYC).", "Together these used 36 vCPU-minutes."]}}